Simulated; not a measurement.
{"material": "amorphous SiO₂/largely crystalline HfO₂ with an oxide layer of 75% Dy and 25% Cs", "family": "dipole layers between amorphous silica and largely crystalline hafnia", "design": {"dopant": "Dy", "codopant": "Cs", "share": 25}, "added_cations_1e14_per_cm2": {"Cs": 1.81, "Dy": 5.44}, "method": "Learned potentials made this structure. NEP89 quenched the two films, and PET-MAD relaxed them, and then, with every mass set to 25 u, melted the middle of the stack at 5000 K, held it at 3200 K for 4.5 ps, cooled it to 1400 K in 9 ps and then to 100 K, and relaxed it. r²SCAN in our DFT code at 500 eV (PAW, Γ point, dipole correction) then relaxed it for up to 12 steps, towards 0.12 eV/Å. Atoms tagged 0 stayed where the potentials put them, and those tagged 2 moved as one body. The undoped stacks' and crystalline oxides' values were calculated beforehand in our DFT code, with the same PAW files. A threshold shift is the vacuum step of a blank, which is the same stack with a layer of HfO₂, less this stack's. The learned potential is poor for open 4f shells, so it melted Y in place of Dy, and only the DFT relaxation tells the two apart. There Dy is trivalent, with its 4f electrons held in the core, so their levels are left out of the gap.", "check_against_measurements": "This method missed its check: for six elements, differences between mean shifts were 0.32 V off, where 0.25 was allowed and predicting no change gives 0.44. That supports a large change's direction, and not its size. The other quantities are unchecked. No measured shift was compared for Cs. Measured with Dy alone, in other stacks: about −0.25 V from a 1 nm cap, of which an unknown share reached the interface (Van Elshocht et al., Journal of Vacuum Science and Technology B 27, 209, 2009).", "limits": "There is no silicon channel, gate metal or fixed charge, and the layer was put at the interface by hand. The potentials have no explicit long-range electrostatics. PET-MAD's energies favour large dipoles more than r²SCAN's do, so it probably exaggerates differences between layers. The slab's free faces can set its gap. The melt's height is fixed by an assumed volume for each oxide, which the added thickness mostly repeats.", "note": "This is one small glass. Its step scatters from glass to glass by 0.6 to 1.2 V, depending on the layer, so only the mean of many is a prediction. A state's shares are as our DFT code divides it among the atoms, and another division would give other shares.", "caution": "Some of these results are doubtful; see the notes after them.", "zero_of_the_shifts": "The blank only adds HfO₂ to HfO₂, which should shift nothing, yet its vacuum step lies 0.26 ± 0.05 V from that of the stack with no layer, for an unknown cause. So the zero of these shifts is unsure by about that much, and those from the blank were mostly more negative than the measured ones.", "threshold_shift_of_all_cells_V": {"mean": -0.76, "standard_error": 0.079, "cells": 125, "mean_from_the_stack_with_no_layer": -0.489}, "r2SCAN": {"vacuum_step_hafnia_less_silica_eV": -1.009, "slab_gap_eV": 2.95, "highest_filled_state_shares": {"O": 0.91, "Si": 0.06, "Hf": 0.0, "Dy": 0.0, "Cs": 0.03}, "lowest_empty_state_shares": {"O": 0.45, "Si": 0.0, "Hf": 0.51, "Dy": 0.03, "Cs": 0.01}, "threshold_shift_V": 0.555, "largest_force_left_eV_per_angstrom": 0.082, "dopants": {"Cs": {"effective_coordination_number": 8.68, "oxygen_bond_angstrom": 3.25, "share_of_its_oxygens_on_Si": 0.74, "share_of_its_oxygens_on_Hf": 0.32}, "Dy": {"effective_coordination_number": 4.91, "oxygen_bond_angstrom": 2.232, "share_of_its_oxygens_on_Si": 0.43, "share_of_its_oxygens_on_Hf": 0.64}}, "Si_O_Si_bridges": 42, "oxygens_on_one_Si": 12, "O_O_bonds": 0}, "structure_from_the_learned_potentials": {"cell_angstrom": [10.5, 10.5, 30.0], "elements": "O O Si Si Si O O O Si O O Si O O Si O Si O Si Si O O O O O Si O Si O O O O Si O Si Si O O Si O O O O Si O O O O O O Si O O Si O O O O O O Si O Si O Si Si O O O Si Si O O O O O O O Hf O O Hf O Hf O Hf Hf O Hf O Hf Hf O O Hf O O O Hf O O O O O O Hf O O Hf O O Hf O O Hf O Hf O Hf O Hf Hf Hf O Hf O Hf O O O Hf O O O O O O O O O Hf O O Hf O O O Dy Cs O Dy O O O O Dy Cs O Dy Dy Dy O", "tags": "111000111001100110111010000111100000001000100111101011110011111010111000221111211121221112211211222122211221112111112111122122111212121122111112111111111111111111", "positions_angstrom": [[5.315, 9.139, 10.944], [9.061, 0.517, 11.08], [0.584, 5.668, 11.304], [5.177, 0.056, 7.043], [10.236, 8.836, 7.429], [8.065, 0.122, 8.742], [9.69, 3.996, 14.292], [3.759, 0.588, 10.472], [7.818, 1.144, 11.988], [1.141, 4.42, 7.823], [4.697, 5.555, 5.863], [9.918, 3.105, 12.874], [8.412, 2.668, 12.361], [2.021, 5.082, 5.458], [1.091, 3.98, 6.256], [3.563, 8.919, 13.084], [4.954, 8.362, 12.326], [6.965, 6.523, 7.006], [8.977, 9.902, 9.892], [4.637, 4.187, 9.461], [0.928, 5.937, 9.73], [5.476, 10.496, 8.606], [8.015, 6.703, 9.373], [4.266, 1.364, 6.644], [8.49, 2.088, 7.013], [3.159, 6.142, 5.988], [2.283, 10.496, 5.673], [5.281, 0.105, 10.23], [1.72, 6.299, 12.206], [1.805, 2.368, 10.538], [5.469, 4.51, 10.841], [9.384, 10.019, 6.633], [2.674, 8.983, 6.186], [4.204, 9.258, 6.764], [2.622, 1.268, 6.656], [8.585, 3.684, 6.67], [8.774, 4.814, 7.85], [2.877, 6.382, 7.576], [2.844, 1.693, 9.615], [6.706, 0.15, 6.437], [2.934, 7.616, 5.304], [1.292, 8.655, 7.018], [2.281, 0.417, 14.181], [8.154, 0.487, 7.164], [1.854, 2.555, 6.078], [8.353, 8.692, 10.905], [3.258, 5.002, 9.619], [0.102, 9.431, 13.656], [0.134, 4.158, 11.863], [9.471, 7.399, 7.236], [0.306, 4.654, 15.423], [7.084, 4.106, 6.079], [7.213, 6.4, 11.795], [0.638, 0.386, 14.182], [6.45, 1.009, 11.054], [4.649, 6.806, 11.941], [10.009, 3.853, 5.823], [5.543, 4.683, 8.226], [2.814, 8.687, 15.477], [9.73, 6.604, 11.542], [8.343, 7.046, 10.863], [5.826, 4.912, 13.437], [3.48, 9.829, 14.505], [2.164, 1.002, 8.216], [5.763, 5.621, 12.007], [2.068, 5.464, 8.639], [0.202, 1.745, 13.354], [4.178, 2.668, 9.207], [7.628, 0.405, 13.441], [8.352, 6.4, 7.869], [6.032, 5.204, 6.753], [10.206, 9.215, 9.01], [9.336, 3.324, 23.051], [1.83, 10.184, 22.432], [9.331, 1.396, 20.955], [5.743, 0.012, 17.474], [8.378, 6.67, 14.713], [1.29, 6.507, 18.732], [3.273, 8.585, 22.881], [7.923, 8.597, 18.127], [7.428, 4.498, 20.85], [8.246, 7.43, 20.177], [9.915, 8.668, 24.696], [5.709, 3.632, 21.485], [1.861, 1.59, 24.357], [3.042, 1.548, 22.694], [5.942, 8.947, 18.741], [4.944, 5.632, 21.933], [6.683, 0.638, 15.504], [4.09, 3.366, 22.847], [8.648, 1.405, 22.846], [0.399, 0.013, 20.678], [9.865, 8.525, 20.6], [6.772, 4.741, 23.592], [5.885, 10.279, 21.826], [10.277, 0.468, 18.618], [9.727, 7.018, 22.81], [7.174, 7.731, 24.622], [5.898, 6.605, 23.67], [1.51, 9.118, 19.692], [9.841, 10.16, 22.556], [1.466, 3.54, 22.558], [1.942, 8.636, 24.511], [6.702, 1.852, 21.916], [4.937, 10.277, 19.964], [0.587, 6.911, 24.271], [1.684, 6.8, 22.572], [4.253, 2.207, 20.679], [6.92, 4.694, 18.723], [7.178, 9.264, 20.523], [1.854, 5.015, 24.58], [4.56, 1.312, 18.655], [8.027, 9.241, 15.625], [6.876, 5.442, 16.804], [9.397, 9.97, 17.004], [2.634, 5.231, 20.739], [8.681, 5.228, 22.812], [6.237, 2.59, 18.753], [2.504, 3.301, 20.112], [3.209, 2.815, 18.294], [1.073, 7.275, 20.574], [2.984, 5.161, 22.872], [0.473, 3.373, 24.251], [9.958, 5.822, 20.62], [8.344, 8.528, 23.217], [9.857, 1.408, 24.539], [4.383, 6.463, 20.122], [8.117, 1.0, 16.99], [3.163, 7.828, 21.023], [7.34, 10.321, 23.215], [10.26, 5.028, 18.732], [9.877, 5.199, 24.592], [1.222, 5.842, 14.88], [5.358, 8.376, 22.434], [7.497, 6.953, 22.095], [0.803, 3.355, 19.048], [3.903, 6.751, 23.932], [4.269, 0.009, 23.119], [4.227, 7.817, 18.424], [4.969, 4.61, 19.558], [8.588, 7.065, 16.627], [6.296, 6.902, 19.541], [9.865, 5.296, 16.622], [0.649, 10.258, 24.145], [6.126, 8.466, 13.386], [1.184, 3.441, 15.994], [6.547, 2.532, 15.289], [7.38, 4.485, 14.84], [3.298, 2.97, 12.826], [0.234, 0.496, 15.786], [2.265, 8.648, 17.712], [10.321, 8.161, 16.823], [8.548, 6.205, 18.582], [2.918, 0.285, 17.773], [1.821, 1.538, 20.884], [1.354, 1.806, 17.41], [3.825, 5.023, 16.309], [8.692, 3.681, 18.519], [1.563, 7.638, 13.795], [8.201, 8.601, 13.569], [8.24, 1.729, 19.08], [4.811, 0.095, 14.883]]}, "structure_after_r2SCAN": {"cell_angstrom": [10.5, 10.5, 30.0], "elements": "O O Si Si Si O O O Si O O Si O O Si O Si O Si Si O O O O O Si O Si O O O O Si O Si Si O O Si O O O O Si O O O O O O Si O O Si O O O O O O Si O Si O Si Si O O O Si Si O O O O O O O Hf O O Hf O Hf O Hf Hf O Hf O Hf Hf O O Hf O O O Hf O O O O O O Hf O O Hf O O Hf O O Hf O Hf O Hf O Hf Hf Hf O Hf O Hf O O O Hf O O O O O O O O O Hf O O Hf O O O Dy Cs O Dy O O O O Dy Cs O Dy Dy Dy O", "tags": "111000111001100110111010000111100000001000100111101011110011111010111000221111211121221112211211222122211221112111112111122122111212121122111112111111111111111111", "positions_angstrom": [[5.479, 9.321, 10.943], [9.039, 0.595, 11.02], [0.626, 5.829, 11.203], [5.177, 0.056, 7.043], [10.236, 8.836, 7.429], [8.065, 0.122, 8.742], [9.575, 4.264, 14.039], [3.745, 0.626, 10.463], [7.784, 1.352, 11.804], [1.141, 4.42, 7.823], [4.697, 5.555, 5.863], [9.849, 3.325, 12.669], [8.37, 2.879, 12.104], [2.021, 5.082, 5.458], [1.091, 3.98, 6.256], [3.51, 9.068, 12.82], [4.945, 8.478, 12.212], [6.965, 6.523, 7.006], [8.986, 9.935, 9.876], [4.623, 4.199, 9.45], [0.916, 6.071, 9.624], [5.476, 10.496, 8.606], [8.041, 6.721, 9.372], [4.266, 1.364, 6.644], [8.49, 2.088, 7.013], [3.159, 6.142, 5.988], [2.283, 10.496, 5.673], [5.288, 0.24, 10.193], [1.81, 6.438, 12.048], [1.766, 2.404, 10.503], [5.466, 4.558, 10.808], [9.384, 10.019, 6.633], [2.674, 8.983, 6.186], [4.204, 9.258, 6.764], [2.622, 1.268, 6.656], [8.585, 3.684, 6.67], [8.774, 4.814, 7.85], [2.877, 6.382, 7.576], [2.818, 1.716, 9.609], [6.706, 0.15, 6.437], [2.934, 7.616, 5.304], [1.292, 8.655, 7.018], [2.186, 0.583, 13.818], [8.154, 0.487, 7.164], [1.854, 2.555, 6.078], [8.328, 8.749, 10.873], [3.232, 4.996, 9.636], [-0.049, 9.68, 13.401], [0.144, 4.324, 11.679], [9.471, 7.399, 7.236], [0.191, 4.956, 15.147], [7.084, 4.106, 6.079], [7.246, 6.411, 11.766], [0.553, 0.603, 13.923], [6.43, 1.259, 10.876], [4.676, 6.966, 11.667], [10.009, 3.853, 5.823], [5.543, 4.683, 8.226], [2.711, 8.922, 15.177], [9.795, 6.782, 11.51], [8.364, 7.1, 10.85], [5.65, 5.15, 13.368], [3.401, 10.038, 14.196], [2.164, 1.002, 8.216], [5.721, 5.75, 11.895], [2.068, 5.464, 8.639], [0.103, 1.974, 13.159], [4.154, 2.685, 9.186], [7.525, 0.639, 13.251], [8.352, 6.4, 7.869], [6.032, 5.204, 6.753], [10.206, 9.215, 9.01], [9.214, 3.747, 22.697], [1.708, 10.607, 22.078], [9.232, 1.826, 20.61], [5.662, 0.39, 17.151], [8.356, 6.948, 14.449], [1.162, 6.891, 18.417], [3.151, 9.008, 22.526], [7.829, 8.962, 17.87], [7.3, 4.923, 20.519], [8.129, 7.832, 19.838], [9.793, 9.091, 24.341], [5.595, 4.049, 21.172], [1.739, 2.013, 24.003], [2.92, 1.971, 22.34], [5.825, 9.328, 18.428], [4.817, 6.058, 21.588], [6.581, 0.934, 15.218], [3.968, 3.789, 22.492], [8.526, 1.828, 22.492], [0.294, 0.429, 20.351], [9.734, 8.934, 20.274], [6.65, 5.164, 23.237], [5.764, 10.71, 21.482], [10.177, 0.872, 18.307], [9.605, 7.441, 22.455], [7.052, 8.154, 24.268], [5.776, 7.028, 23.316], [1.382, 9.519, 19.365], [9.719, 10.582, 22.201], [1.344, 3.963, 22.203], [1.82, 9.059, 24.156], [6.598, 2.272, 21.554], [4.814, 10.66, 19.619], [0.465, 7.334, 23.916], [1.562, 7.223, 22.218], [4.158, 2.592, 20.34], [6.805, 5.043, 18.417], [7.063, 9.691, 20.196], [1.732, 5.438, 24.226], [4.456, 1.695, 18.314], [7.941, 9.5, 15.407], [6.777, 5.777, 16.505], [9.323, 10.295, 16.745], [2.515, 5.642, 20.387], [8.559, 5.651, 22.457], [6.127, 2.975, 18.397], [2.44, 3.717, 19.74], [3.134, 3.198, 17.928], [0.95, 7.681, 20.234], [2.862, 5.584, 22.517], [0.351, 3.796, 23.897], [9.828, 6.212, 20.316], [8.222, 8.95, 22.863], [9.735, 1.831, 24.184], [4.256, 6.863, 19.776], [8.06, 1.332, 16.651], [3.05, 8.236, 20.671], [7.218, 10.744, 22.86], [10.143, 5.39, 18.45], [9.755, 5.622, 24.238], [1.039, 6.193, 14.618], [5.236, 8.799, 22.079], [7.368, 7.38, 21.754], [0.751, 3.762, 18.676], [3.781, 7.174, 23.578], [4.147, 0.432, 22.764], [4.101, 8.203, 18.076], [4.845, 4.99, 19.242], [8.492, 7.417, 16.345], [6.168, 7.313, 19.231], [9.748, 5.565, 16.353], [0.527, 10.681, 23.79], [6.015, 8.498, 13.38], [1.126, 3.751, 15.627], [6.44, 2.817, 15.009], [7.322, 4.777, 14.626], [3.202, 3.211, 12.767], [0.211, 0.742, 15.53], [2.145, 9.014, 17.387], [10.229, 8.482, 16.56], [8.427, 6.562, 18.274], [2.832, 0.65, 17.425], [1.722, 1.958, 20.51], [1.272, 2.173, 17.101], [3.753, 5.557, 15.888], [8.584, 4.026, 18.264], [1.429, 7.923, 13.496], [8.105, 8.85, 13.367], [8.1, 2.06, 18.748], [4.712, 0.346, 14.556]]}, "notes_on_the_results": {"known_limit": "Where our DFT code holds a lanthanide's 4f shell in the core, it uses pslibrary's PAW files with an added f projector. That projector was set by agreement with VASP, so a repeat in VASP isn't wholly independent. "}, "run_times": ["melt and quench of 2 cells with the learned potential PET-MAD, 64 runs (162 atoms): 1,912 to 5,877 s each on 4 vCPUs (AMD EPYC, Intel Xeon).", "r²SCAN relaxation in our DFT code, 126 runs (162 atoms): 134 to 1,678 s each on 16 vCPUs (AMD EPYC, Intel Xeon).", "HSE06 single point in our DFT code, 4 runs (162 atoms): 499 to 772 s each on 16 vCPUs (AMD EPYC)."]}